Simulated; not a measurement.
{"formula": "Ca2SiSe4", "space_group": "P2_1/m", "property": "relaxed structure and formation energy", "method": {"name": "r²SCAN+rVV10", "program": "dft"}, "notes": ["A learned potential took the relaxation's first steps, and DFT finished it. No distortion of lower symmetry was looked for, except any that an order of spins or orbitals brings, so the crystal may be unstable against one.", "The hull is built from a list of measured and predicted phases of these elements, in the same method. Most of those were relaxed by a learned potential and then loosely by DFT, which in a few left the potential's cell as it was.", "A label such as Ca1 counts that element's sites, in the structure's order.", "The formation energy is relative to fcc Ca, diamond Si and trigonal Se.", "The gap in r²SCAN+rVV10 is typically 20 to 30% too narrow, by our tests."], "structure": {"cell": {"a": 6.718, "b": 6.89, "c": 7.949, "beta": 107.34}, "sites": [["Ca", "2e", 0.2286, 0.25, 0.0568], ["Ca", "2e", 0.2432, 0.25, 0.5605], ["Si", "2e", 0.7641, 0.25, 0.1929], ["Se", "2e", 0.5764, 0.25, 0.3854], ["Se", "2e", 0.5821, 0.25, 0.9057], ["Se", "4f", 0.0068, 0.0015, 0.747]], "relaxed_in": "r²SCAN+rVV10", "before_relaxation": {"source": "a calculated one from the Alexandria database", "space_group": "P2_1/m", "cell": {"a": 6.802, "b": 6.98, "c": 8.046, "beta": 107.28}, "sites": [["Ca", "2e", 0.2305, 0.25, 0.057], ["Ca", "2e", 0.2385, 0.25, 0.5591], ["Si", "2e", 0.7621, 0.25, 0.1921], ["Se", "2e", 0.5753, 0.25, 0.3846], ["Se", "2e", 0.5814, 0.25, 0.9059], ["Se", "4f", 0.0086, 0.0006, 0.7477]]}}, "values": {"formation_energy_eV_per_atom": -1.502, "energy_above_hull_meV_per_atom": 50, "cohesive_energy_eV_per_atom": 4.37, "band_gap_eV": 2.26, "gap_is_direct": false, "least_direct_gap_eV": 2.5, "density_g_per_cm3": 4.01, "volume_Å3_per_atom": 25.09, "magnetic_order": "none", "dimensions_of_bonding": 3, "is_polar": false, "nearest_neighbours_Å": {"Si–Se": 2.25, "Ca–Se": 2.94}, "neighbours": {"Ca1": "8 Se (6 at 2.94 to 3.07 and 2 at 3.65 Å) and 2 Si at 3.43 and 3.59 Å [1 more Se at 4.15 Å]", "Ca2": "8 Se (6 at 2.97 to 3.06 and 2 at 3.63 Å) and 1 Si at 3.65 Å [1 more Se at 4.28 Å]", "Si": "4 Se (2 at 2.25 and 2 at 2.27 Å) [SiSe₄ tetrahedron, angles 99 to 116°]", "Se1": "1 Si at 2.25 Å and 4 Ca (1 at 2.94, 1 at 2.97 and 2 at 3.63 Å)", "Se2": "1 Si at 2.25 Å and 4 Ca (1 at 2.96, 1 at 3.00 and 2 at 3.65 Å)", "Se3": "1 Si at 2.27 Å and 4 Ca (2 at 3.01, 1 at 3.06 and 1 at 3.07 Å)"}, "shortest_distances_of_other_pairs_Å": {"Ca–Ca": 3.98}, "lowest_mixture_of_other_formulas": [{"formula": "CaSe", "space_group": "Fm-3m", "share_of_atoms": 0.571, "formation_energy_eV_per_atom": -2.337, "structure_is_from": "the Materials Project"}, {"formula": "SiSe2", "space_group": "P2_1/c", "share_of_atoms": 0.429, "formation_energy_eV_per_atom": -0.504, "structure_is_by_analogy": true}], "energy_above_that_mixture_meV_per_atom": 50}, "notes_on_the_results": {"notes": ["Through its 8 Se, Ca1 shares faces with 2 Ca, edges with 6 Ca and 4 Si, and corners with 6 Ca. Through its 8 Se, Ca2 shares faces with 2 Ca, edges with 6 Ca and 3 Si, and corners with 6 Ca and 2 Si. Through its 4 Se, Si shares edges with 7 Ca, and corners with 2 Ca.", "Another structure of this formula, one from the Materials Project in space group Pnma, lies 41 meV per atom below the crystal. That structure has a formation energy of −1.543 eV per atom and 27.9 Å³ per atom, and is listed with 28 atoms in its primitive cell. On its own mesh of k-points, that structure's gap is 2.9 eV in r²SCAN+rVV10. The Materials Project or the COD lists a sample in that space group.", "The SiSe₂ in the mixture lies 15 meV per atom below a measured form, which is in space group Ibam (COD 2107125).", "The relaxed crystal is itself among the listed phases, one built by analogy with a form of Ba₂SiSe₄.", "No moments survive from a start with parallel spins.", "The band gap is indirect, from Γ to the zone-boundary point k = (0.5, 0, 0). The least direct gap lies at Γ. Here k is in the reciprocal axes of the conventional cell."], "on_the_method": {"known_error": "On compounds with a large volume per atom in our tests, it missed measured formation enthalpies by 0.06 eV per atom and volumes by 1.7% on average. Its competing phases and elements may have used any of our builds. Put on one zero, their energies agreed within 0.13 meV per atom in nine of ten, but about one magnetic run in fifty ended in another state."}}, "run_times": {"relaxation_and_ground_state": ["The learned potential PET-MAD, first guess at the structure, which DFT may not use (14 atoms): 17 s on 4 vCPUs (AMD EPYC).", "r²SCAN+rVV10 single point (14 atoms, 24 k-points, spin-polarised): 12 s on 4 vCPUs (AMD EPYC).", "r²SCAN+rVV10 single point (14 atoms, 120 k-points): 6 s on 16 vCPUs (AMD EPYC).", "r²SCAN+rVV10 relaxation (14 atoms, 24 k-points, 6 steps): 17 s on 16 vCPUs (Intel Xeon).", "r²SCAN+rVV10 single point with band energies, 2 runs (14 atoms, 24 k-points): 4 s (bands at 32 k-points) and 14 s (bands at 87 k-points) on 16 vCPUs (AMD EPYC).", "Together these used 13 vCPU-minutes."]}}